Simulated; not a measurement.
{"formula": "CsRbTeSe", "space_group": "P3m1", "property": "lattice thermal conductivity", "of": {"temperature_K": 300}, "method": {"name": "the phonons' Boltzmann equation with three-phonon, four-phonon and isotope scattering, and wave-like tunnelling between branches, on forces from r²SCAN+rVV10", "program": "The DFT code, phono3py 4.13 and FourPhonon 1.3, with our own scripts for the force constants", "known_error": "In our tests near 300 K, some in PBEsol, crystals that were too anharmonic for this method or had imaginary modes came out at 0.3 to 4 times the measured value."}, "notes": ["Cs and Rb are ordered here on sites with like surroundings, over which a real sample may mix them at random. The conductivity is the ordered model's. Scattering by disorder is left out, so the disordered alloy's may be several times lower, above all where it mixes unlike masses.", "Wavevectors q are in the reciprocal axes of the conventional cell.", "The values leave out spin–orbit coupling.", "The remaining notes are on the crystal's structure and ground state.", "Without spin–orbit coupling, a narrow gap in r²SCAN+rVV10 of a compound of Sb, Te, Hg or Tl can be too wide as well as too narrow.", "With spin–orbit coupling a gap in r²SCAN+rVV10 is usually too narrow, so it needn't be nearer the real one than the gap without."], "caution": "Some of these results are doubtful; see the notes after them.", "values": {"conductivity_W_per_m_K": null}, "structure": {"cell": {"a": 5.71, "c": 6.335}, "sites": [["Cs", "1a", 0, 0, 0], ["Rb", "1b", "1/3", "2/3", 0.4455], ["Te", "1c", "2/3", "1/3", 0.6779], ["Se", "1c", "2/3", "1/3", 0.2662]], "relaxed_in": "r²SCAN+rVV10", "starting_structure": "a calculated one from the Alexandria database"}, "ground_state": {"method": "r²SCAN+rVV10", "program": "dft", "energy_above_hull_meV_per_atom": 37, "magnetic_order": "none"}, "notes_on_the_results": {"notes": ["The conductivity isn't settled, since in displacements as large as thermal motion's at 300 K the cubic forces are 30.2% of the harmonic ones, and we trust force constants of the lattice at rest only up to 30%. The fitted force constants give no imaginary phonon.", "Its phonons' widths are on average 8.1% of their frequencies, where we trust this perturbation theory only up to 8%. The solution itself came to 0.45 W/(m K), as a mean over directions. That and the figures below may be far off, and count as no values. In our tests, crystals that were too anharmonic mostly came out at 0.4 to 0.9 times their measured conductivities, but CuI at 4 times. The force constants were fitted to the forces in 150 randomly displaced supercells, with Born charges found by perturbation theory with r²SCAN.", "By direction, the solution came to 0.47 W/(m K) in the plane of a and b, and 0.41 along c.", "The heat capacity is 0.91 MJ/(m³ K). In displacements as large as classical thermal motion's, the cubic forces are 30% of the harmonic ones. The strongest bonds set that figure, which says little of a loosely held atom. Over all the modes, most of which carry little heat, the phonons' widths are on average 8.1% of their frequencies. Four-phonon collisions make 18% of the scattering of those that carry the heat.", "Half of the heat is carried by phonons below 23 cm⁻¹, and nine tenths below 62, in a spectrum that reaches 220 and whose widest gap runs from 120 to 210. Half is carried by free paths of over 7.9 nm, in modes that hold 1.6% of the heat capacity. Half is carried by phonons that are faster than 1.2 km/s, and half by those that live longer than 5.4 ps. These medians follow whichever modes still carry the heat, so more scattering can raise them.", "By frequency, in steps of 10 cm⁻¹ from zero, the shares of the heat are 15, 27, 24, 12, 5, 6, 3 and 3%, with 5% above 80. By branch, counted from the lowest at each wavevector, the first 6 carry 29, 23, 29, 5, 4 and 2%, and the other 6 together 9%.", "These are the 8 modes with the largest shares of the heat on this mesh of 3,375 wavevectors, each with its number of equivalent wavevectors, its frequency, speed and lifetime, and their joint share: branch 3 at q = (1/15, 0, 0), ×6, 12 cm⁻¹, 2.5 km/s, 48 ps, 6.7%; branch 1 at q = (1/15, 0, 0), ×6, 5 cm⁻¹, 1.1 km/s, 170 ps, 4.4%; branch 2 at q = (1/15, 0, 0), ×6, 6 cm⁻¹, 1.5 km/s, 37 ps, 1.7%; branch 3 at q = (1/15, 1/15, 0), ×6, 20 cm⁻¹, 2.4 km/s, 19 ps, 1.7%; branch 3 at q = (1/15, 1/15, 1/15), ×12, 21 cm⁻¹, 2.4 km/s, 9.9 ps, 1.6%; branch 3 at q = (0, 1/15, 1/15), ×6, 15 cm⁻¹, 2.5 km/s, 14 ps, 1.5%; branch 3 at q = (1/15, 0, 1/15), ×6, 14 cm⁻¹, 2.4 km/s, 14 ps, 1.4%; branch 1 at q = (1/15, 0, 1/15), ×6, 8 cm⁻¹, 1.4 km/s, 34 ps, 1.2%. The modes nearest Γ also stand for the longer waves that the mesh misses, so their shares, and those of the lowest frequencies, depend on the mesh. The four-phonon rates are sampled at random, so the lifetime and share of a mode that is scattered mostly that way can be far off.", "It would be the same with one isotope of each element, and 1% lower by relaxation times, which treat every collision as resisting the flow. Tunnelling between modes gives 17% of it, or 0.07 W/(m K), which is left out of the shares of the heat above. Our own correction for the longest sound waves, which phono3py's mesh samples poorly, gives 8% of the conductivity. In grains of 100 nm, whose walls scatter every phonon, it is 0.38 W/(m K), or 84% as much. That includes 0.07 W/(m K) of tunnelling, which was calculated again with the walls' scattering added to the modes' widths. Of the heat in those grains, tunnelling aside, half is carried below 27 cm⁻¹ and nine tenths below 69, and the lowest three branches carry 76%. With tunnelling, the conductivity within such a grain is 0.39 W/(m K) along a, 0.39 along b and 0.37 along c. Tunnelling isn't calculated again for the mean value with one isotope of each element, but is held at 0.07 W/(m K). No value is given without four-phonon scattering, since it came out over three times as high or unphysical, as can happen where a mode has almost no three-phonon decay on the mesh.", "By the fitted force constants, the lowest optical mode at Γ is 56 cm⁻¹, moving the atoms mostly perpendicular to c, with 56% of its kinetic energy on Te, 34% on Se and 10% on Cs; and the lowest mode of the waves that double the cell, at M, is 17 cm⁻¹, with 36% of its kinetic energy on Te, 26% on Rb, 22% on Cs and 16% on Se. Under 40 cm⁻¹ the fit can be off by tens of cm⁻¹, and can hide a weak instability. A mode can be low because its atoms are heavy, so these shares needn't show which atom is held most loosely.", "At 300 K its phonons are strongly damped. Heat then also shifts their frequencies, which is left out, and can change the value by a third or more.", "A separate calculation of its harmonic spectrum, by frozen waves, found no imaginary mode at its own wavevectors."]}, "run_times": {"this_property": ["Drawing of randomly displaced supercells: 1 s on 4 vCPUs (AMD EPYC).", "r²SCAN+rVV10 single point, 82 runs: from 5 s (28 atoms, 2×2×2 k-mesh) to 52 s (32 atoms, 12 k-points) on 16 vCPUs, summing to 18 min.", "r²SCAN+rVV10 single point, 72 runs: from 13 s (16 atoms, 2×2×2 k-mesh) to 59 s (28 atoms, 4 k-points) on 4 vCPUs (Intel Xeon), summing to 35 min.", "r²SCAN DFPT permittivity and Born charges with their ground state (4 atoms, 144 k-points, further k-points of its own for the field's response): 44 s on 4 vCPUs (Intel Xeon).", "phono3py and FourPhonon, phonon Boltzmann transport with three-phonon scattering and randomly sampled four-phonon processes, after a fit of force constants to given forces (4 atoms, 3,375 three-phonon q-points): 2.4 min on 16 vCPUs (AMD EPYC).", "Together these used 7.9 vCPU-hours."]}}